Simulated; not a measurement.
{"material": "amorphous SiO₂/largely crystalline HfO₂ with an oxide layer of 75% Ca and 25% Sc", "family": "dipole layers between amorphous silica and largely crystalline hafnia", "design": {"dopant": "Ca", "codopant": "Sc", "share": 25}, "added_cations_1e14_per_cm2": {"Ca": 5.44, "Sc": 1.81}, "method": "Learned potentials made this structure. NEP89 quenched the two films, and PET-MAD relaxed them, and then, with every mass set to 25 u, melted the middle of the stack at 5000 K, held it at 3200 K for 4.5 ps, cooled it to 1400 K in 9 ps and then to 100 K, and relaxed it. r²SCAN at 500 eV (PAW, Γ point, dipole correction) then relaxed it for up to 12 steps, towards 0.12 eV/Å. Atoms tagged 0 stayed where the potentials put them, and those tagged 2 moved as one body. The undoped stacks' and crystalline oxides' values were calculated beforehand in the DFT code, with the same PAW files. A threshold shift is the vacuum step of a blank, which is the same stack with a layer of HfO₂, less this stack's.", "check_against_measurements": "This method missed its check: for six elements, differences between mean shifts were 0.32 V off, where 0.25 was allowed and predicting no change gives 0.44. That supports a large change's direction, and not its size. The other quantities are unchecked. No measured shift was compared for Ca. Measured with Sc alone, in other stacks: −0.05 V for a whole film of its oxide, with fixed charge taken out (Adachi et al., ECS Transactions 11(4), 157, 2007).", "limits": "There is no silicon channel, gate metal or fixed charge, and the layer was put at the interface by hand. The potentials have no explicit long-range electrostatics. PET-MAD's energies favour large dipoles more than r²SCAN's do, so it probably exaggerates differences between layers. The slab's free faces can set its gap. The melt's height is fixed by an assumed volume for each oxide, which the added thickness mostly repeats.", "note": "This is one small glass. Its step scatters from glass to glass by 0.6 to 1.2 V, depending on the layer, so only the mean of many is a prediction. A state's shares are as the DFT code divides it among the atoms, and another division would give other shares.", "zero_of_the_shifts": "The blank only adds HfO₂ to HfO₂, which should shift nothing, yet its vacuum step lies 0.26 ± 0.05 V from that of the stack with no layer, for an unknown cause. So the zero of these shifts is unsure by about that much, and those from the blank were mostly more negative than the measured ones.", "threshold_shift_of_all_cells_V": {"mean": -0.64, "standard_error": 0.078, "cells": 128, "mean_from_the_stack_with_no_layer": -0.376}, "r2SCAN": {"vacuum_step_hafnia_less_silica_eV": -0.894, "slab_gap_eV": 4.051, "highest_filled_state_shares": {"O": 0.94, "Si": 0.03, "Hf": 0.0, "Sc": 0.0, "Ca": 0.03}, "lowest_empty_state_shares": {"O": 0.39, "Si": 0.0, "Hf": 0.6, "Sc": 0.0, "Ca": 0.0}, "threshold_shift_V": -0.105, "largest_force_left_eV_per_angstrom": 0.37, "dopants": {"Ca": {"effective_coordination_number": 4.96, "oxygen_bond_angstrom": 2.357, "share_of_its_oxygens_on_Si": 0.41, "share_of_its_oxygens_on_Hf": 0.68}, "Sc": {"effective_coordination_number": 5.53, "oxygen_bond_angstrom": 2.113, "share_of_its_oxygens_on_Si": 0.0, "share_of_its_oxygens_on_Hf": 1.0}}, "Si_O_Si_bridges": 44, "oxygens_on_one_Si": 8, "O_O_bonds": 0}, "structure_from_the_learned_potentials": {"cell_angstrom": [10.5, 10.5, 29.0], "elements": "O O Si Si Si Si O Si O O O Si O O O O O O O O Si Si Si Si O O O O O O O Si O O O O O O Si O Si O O O Si Si Si Si O O Si Si Si O O O Si O O O O O O Si Si Si O O O O O O Hf O O O Hf O Hf O O Hf Hf O Hf O O O O Hf O Hf Hf O O O O O O O O O O O O O O O O Hf O O Hf Hf O Hf O O O O Hf Hf Hf O Hf Hf Hf Hf O O O O O O Hf O O O O Hf Hf O O Hf O Sc Ca Ca O O O Ca O O Ca O Ca O Ca Sc O", "tags": "01000011111001110101001001000010001001101101101111101111101100010011000011211122222122212221112211222121211111121222211212121221121122211211212111111111111111111", "positions_angstrom": [[1.488, 1.186, 7.152], [3.531, 1.23, 10.373], [5.208, 3.607, 6.496], [2.001, 6.512, 8.717], [0.108, 1.765, 7.847], [2.524, 10.424, 6.926], [1.157, 0.918, 11.682], [8.551, 2.169, 12.974], [2.476, 3.296, 11.77], [5.211, 7.572, 11.853], [7.376, 3.259, 12.704], [10.142, 4.735, 8.147], [2.964, 9.984, 8.445], [9.123, 7.386, 9.99], [4.846, 9.535, 10.288], [7.696, 1.133, 13.958], [0.076, 7.246, 5.353], [7.462, 0.436, 17.806], [6.92, 10.474, 6.365], [7.722, 9.025, 13.984], [5.449, 0.636, 6.699], [6.545, 5.991, 6.638], [4.593, 6.108, 11.627], [3.738, 6.014, 6.361], [5.057, 3.62, 8.113], [6.612, 3.976, 10.278], [7.717, 6.801, 5.882], [5.443, 2.107, 6.02], [2.614, 6.814, 5.529], [1.752, 9.341, 5.995], [2.221, 7.182, 10.148], [5.653, 4.68, 9.176], [9.348, 0.839, 7.338], [1.266, 7.563, 7.721], [5.719, 10.067, 12.784], [9.539, 5.99, 7.326], [3.376, 6.123, 7.946], [7.335, 8.972, 11.044], [9.384, 5.946, 10.699], [9.103, 8.836, 6.468], [5.782, 9.06, 11.498], [0.13, 1.706, 9.452], [10.342, 3.314, 7.366], [9.03, 1.45, 11.605], [6.965, 4.49, 11.779], [9.23, 7.217, 6.282], [2.666, 1.723, 11.706], [6.726, 10.266, 14.071], [4.615, 5.527, 10.123], [9.32, 4.747, 9.582], [10.302, 0.847, 10.787], [4.172, 0.146, 9.324], [1.758, 6.84, 11.655], [8.163, 5.593, 11.724], [6.034, 4.52, 16.017], [2.736, 8.971, 14.957], [1.473, 8.549, 14.074], [7.96, 9.428, 8.562], [9.828, 9.842, 10.4], [0.298, 6.071, 11.59], [6.523, 4.466, 6.07], [3.907, 4.44, 5.933], [3.986, 0.092, 6.179], [8.552, 8.918, 9.986], [1.427, 7.761, 6.104], [8.323, 10.082, 7.136], [5.574, 5.081, 12.478], [3.074, 5.998, 12.269], [5.176, 6.732, 6.171], [1.083, 5.178, 8.757], [6.45, 5.825, 8.289], [5.37, 0.556, 8.318], [7.313, 1.652, 19.503], [5.539, 2.825, 19.772], [7.507, 4.16, 21.825], [7.078, 8.54, 18.764], [5.741, 9.407, 17.501], [9.272, 5.456, 19.93], [7.508, 7.941, 23.204], [0.512, 6.694, 21.622], [4.007, 4.166, 21.834], [5.758, 5.277, 22.108], [4.005, 7.944, 23.21], [1.422, 7.606, 17.688], [5.758, 0.032, 22.116], [0.507, 4.165, 21.834], [9.257, 1.395, 23.597], [7.339, 3.193, 18.142], [2.256, 1.4, 23.604], [4.007, 2.696, 23.228], [5.757, 1.397, 23.594], [0.731, 6.63, 19.327], [7.707, 6.846, 19.576], [0.248, 9.647, 14.162], [2.257, 9.092, 23.641], [2.257, 3.844, 23.647], [2.054, 2.545, 18.887], [0.681, 7.212, 14.624], [9.254, 3.84, 23.646], [0.51, 9.419, 21.824], [4.0, 1.447, 21.641], [2.239, 7.952, 19.994], [2.256, 6.65, 23.588], [9.516, 7.919, 19.401], [7.506, 1.442, 21.639], [2.106, 2.297, 15.799], [5.827, 7.768, 16.25], [5.792, 5.814, 19.831], [9.527, 2.594, 19.218], [7.0, 6.194, 16.023], [4.244, 2.784, 17.556], [3.995, 6.695, 21.624], [9.046, 9.567, 18.344], [0.509, 7.942, 23.209], [5.759, 9.088, 23.636], [2.257, 0.038, 22.122], [7.507, 9.415, 21.818], [2.371, 0.256, 20.0], [5.714, 0.307, 19.867], [4.005, 9.419, 21.824], [9.313, 8.219, 14.802], [0.507, 2.695, 23.229], [4.015, 1.538, 19.293], [9.258, 6.645, 23.576], [0.576, 1.361, 19.527], [9.257, 5.276, 22.108], [2.257, 5.282, 22.113], [3.833, 6.642, 19.529], [8.543, 6.35, 14.781], [5.76, 3.842, 23.647], [1.746, 8.215, 12.486], [7.789, 5.851, 17.81], [5.755, 6.648, 23.575], [0.509, 1.447, 21.642], [7.507, 2.693, 23.225], [2.257, 5.42, 20.034], [9.093, 0.266, 20.028], [9.256, 9.085, 23.634], [2.359, 4.923, 15.444], [9.233, 4.221, 18.122], [9.259, 0.032, 22.117], [0.644, 4.922, 17.888], [7.506, 6.689, 21.62], [2.431, 3.762, 17.159], [4.011, 0.109, 17.709], [5.53, 4.186, 18.21], [0.899, 1.331, 14.154], [3.644, 0.589, 15.411], [9.796, 2.802, 13.728], [0.437, 10.387, 18.144], [9.122, 3.792, 16.227], [3.36, 3.827, 13.716], [3.798, 5.384, 17.882], [4.222, 8.184, 18.278], [3.061, 6.95, 16.236], [8.894, 8.652, 16.584], [10.444, 4.905, 14.838], [3.164, 1.342, 13.234], [7.333, 2.477, 16.02], [2.353, 9.239, 18.512], [5.905, 0.016, 15.464]]}, "structure_after_r2SCAN": {"cell_angstrom": [10.5, 10.5, 29.0], "elements": "O O Si Si Si Si O Si O O O Si O O O O O O O O Si Si Si Si O O O O O O O Si O O O O O O Si O Si O O O Si Si Si Si O O Si Si Si O O O Si O O O O O O Si Si Si O O O O O O Hf O O O Hf O Hf O O Hf Hf O Hf O O O O Hf O Hf Hf O O O O O O O O O O O O O O O O Hf O O Hf Hf O Hf O O O O Hf Hf Hf O Hf Hf Hf Hf O O O O O O Hf O O O O Hf Hf O O Hf O Sc Ca Ca O O O Ca O O Ca O Ca O Ca Sc O", "tags": "01000011111001110101001001000010001001101101101111101111101100010011000011211122222122212221112211222121211111121222211212121221121122211211212111111111111111111", "positions_angstrom": [[1.488, 1.186, 7.152], [3.566, 1.096, 10.477], [5.208, 3.607, 6.496], [2.001, 6.512, 8.717], [0.108, 1.765, 7.847], [2.524, 10.424, 6.926], [1.122, 0.762, 11.645], [8.51, 2.013, 12.905], [2.588, 3.092, 11.874], [5.136, 7.448, 11.772], [7.442, 3.21, 12.659], [10.142, 4.735, 8.147], [2.964, 9.984, 8.445], [9.178, 7.316, 9.898], [4.857, 9.38, 10.092], [7.59, 0.901, 13.709], [0.076, 7.246, 5.353], [7.09, -0.749, 17.7], [6.92, 10.474, 6.365], [7.519, 8.797, 13.988], [5.449, 0.636, 6.699], [6.545, 5.991, 6.638], [4.543, 5.97, 11.619], [3.738, 6.014, 6.361], [5.057, 3.62, 8.113], [6.61, 3.931, 10.248], [7.717, 6.801, 5.882], [5.443, 2.107, 6.02], [2.614, 6.814, 5.529], [1.752, 9.341, 5.995], [2.194, 7.128, 10.182], [5.653, 4.68, 9.176], [9.348, 0.839, 7.338], [1.266, 7.563, 7.721], [5.648, 9.933, 12.542], [9.539, 5.99, 7.326], [3.376, 6.123, 7.946], [7.319, 8.757, 10.962], [9.363, 5.877, 10.637], [9.103, 8.836, 6.468], [5.74, 8.883, 11.32], [0.155, 1.665, 9.439], [10.342, 3.314, 7.366], [9.008, 1.404, 11.493], [6.971, 4.438, 11.754], [9.23, 7.217, 6.282], [2.649, 1.517, 11.802], [6.577, 10.071, 13.866], [4.557, 5.438, 10.101], [9.284, 4.677, 9.532], [10.288, 0.77, 10.731], [4.172, 0.146, 9.324], [1.72, 6.662, 11.664], [8.107, 5.592, 11.624], [5.443, 3.897, 15.344], [2.42, 8.243, 15.235], [1.188, 7.975, 14.241], [7.96, 9.428, 8.562], [9.814, 9.761, 10.378], [0.269, 5.91, 11.498], [6.523, 4.466, 6.07], [3.907, 4.44, 5.933], [3.986, 0.092, 6.179], [8.559, 8.824, 9.94], [1.427, 7.761, 6.104], [8.323, 10.082, 7.136], [5.565, 4.974, 12.444], [3.039, 5.819, 12.255], [5.176, 6.732, 6.171], [1.083, 5.178, 8.757], [6.45, 5.825, 8.289], [5.37, 0.556, 8.318], [6.953, 0.535, 19.299], [5.212, 1.736, 19.677], [7.088, 3.046, 21.673], [6.698, 7.486, 18.817], [5.379, 8.398, 17.617], [8.806, 4.305, 19.729], [7.089, 6.827, 23.052], [0.094, 5.58, 21.47], [3.589, 3.052, 21.682], [5.339, 4.163, 21.956], [3.587, 6.83, 23.058], [1.148, 6.446, 17.525], [5.339, -1.082, 21.964], [0.089, 3.051, 21.682], [8.838, 0.281, 23.445], [6.904, 2.066, 17.848], [1.838, 0.286, 23.452], [3.588, 1.582, 23.076], [5.339, 0.283, 23.442], [0.333, 5.565, 19.146], [7.259, 5.749, 19.465], [-0.029, 9.076, 14.315], [1.839, 7.978, 23.489], [1.838, 2.73, 23.495], [1.701, 1.538, 18.875], [0.332, 6.588, 14.495], [8.835, 2.726, 23.494], [0.091, 8.305, 21.672], [3.581, 0.333, 21.489], [1.778, 6.907, 19.841], [1.837, 5.536, 23.436], [9.114, 6.764, 19.227], [7.087, 0.328, 21.487], [1.579, 1.351, 15.985], [5.602, 6.934, 16.204], [5.333, 4.699, 19.817], [9.14, 1.5, 18.828], [6.747, 5.273, 15.813], [3.889, 1.824, 17.444], [3.577, 5.581, 21.472], [8.677, 8.457, 18.23], [0.09, 6.828, 23.057], [5.341, 7.974, 23.484], [1.839, -1.076, 21.97], [7.089, 8.301, 21.666], [1.97, -0.819, 19.836], [5.328, -0.806, 19.676], [3.587, 8.305, 21.672], [8.927, 7.569, 14.637], [0.088, 1.581, 23.077], [3.596, 0.514, 19.176], [8.84, 5.531, 23.424], [0.187, 0.312, 19.37], [8.839, 4.162, 21.956], [1.838, 4.168, 21.961], [3.397, 5.605, 19.427], [8.09, 5.79, 14.425], [5.342, 2.728, 23.495], [1.632, 7.934, 12.637], [6.978, 4.71, 17.796], [5.337, 5.534, 23.423], [0.09, 0.333, 21.49], [7.088, 1.579, 23.073], [1.83, 4.329, 19.842], [8.707, -0.782, 19.88], [8.837, 7.971, 23.482], [2.09, 4.054, 15.438], [8.685, 3.243, 17.943], [8.84, -1.082, 21.965], [0.12, 3.855, 17.635], [7.087, 5.575, 21.468], [2.038, 2.85, 17.139], [3.657, -0.876, 17.629], [5.193, 3.19, 18.26], [0.708, 0.766, 14.054], [3.404, 0.002, 15.493], [9.764, 2.452, 13.772], [0.052, 9.285, 18.031], [8.293, 3.567, 15.991], [3.557, 3.502, 13.796], [3.52, 4.393, 17.8], [3.847, 7.16, 18.233], [3.004, 6.047, 16.161], [8.579, 7.501, 16.497], [10.231, 4.371, 15.0], [3.029, 1.016, 13.321], [6.658, 1.978, 15.606], [1.949, 8.2, 18.317], [5.675, -0.074, 15.142]]}, "run_times": ["melt and quench of 2 cells with the learned potential PET-MAD, 64 runs (161 atoms): 2,062 to 7,058 s each on 4 vCPUs (AMD EPYC, Intel Xeon).", "r²SCAN relaxation, 128 runs (161 atoms): 92 to 856 s each on 16 vCPUs (AMD EPYC, Intel Xeon).", "HSE06 single point, 4 runs (161 atoms): 427 to 442 s each on 16 vCPUs (AMD EPYC)."]}